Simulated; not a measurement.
{"property": "capture of carriers at a defect's level", "host": "4H-SiC", "formula": "SiC", "space_group": "P6_3mc", "defect": "an interstitial N next to an interstitial N", "symbol": "N_i–N_i", "level": "(+2/+1)", "method": "Every value is calculated by DFT, and not measured, in our plane-wave PAW DFT code. Each is under its method's name: the screened hybrid HSE06; DD-r²SCAN, which is r²SCAN with a share of 1/ε∞ = 0.151 of unscreened exact exchange; the middle-range hybrid HISS; or plain r²SCAN, whose gap is too narrow. The cell has 160 sites, on r²SCAN's lattice, with a shifted 2×2×2 k-mesh and smooth cutoffs centred on 480 eV (HSE06 and HISS) and 510 eV (DD-r²SCAN and r²SCAN). Each charge's start came from a search of many sites, shapes and spins in r²SCAN and HSE06, on an earlier build. HSE06 relaxed those starts. To find two states that a downhill path joins, one charge's structure is then given the other charge and relaxed. Each method relaxed both states at those spins, and followed each along the line through the minima, with closed shells kept unpolarised. Lower electronic states were searched for at both minima's structures, and not at the other points. The points take a looser SCF tolerance than the default, which moved a test's energy by under 0.2 meV. Where the carrier leaves its orbital on the defect, the difference of the two curves is extended as a straight line. Levels have Kumagai and Oba's correction (Phys. Rev. B 89, 195205), and count from that method's own band edges. The ions beyond the cell are added, as a second vibration that a point charge displaces, to the relaxation energies, Huang–Rhys factors, light, barriers and cross-sections. Cross-sections follow Alkauskas, Yan and Van de Walle (Phys. Rev. B 90, 075202), on each method's anharmonic curves. All take HSE06's electron–phonon coupling with the bands within 26 meV of the edge, uncorrected for the cell's charge, and a point charge's Sommerfeld factor at HSE06's harmonic mean mass. That analysis is by our own code. There is no spin–orbit coupling, dispersion term, vibrational entropy or narrowing of the gap by vibrations.", "lab_check": {"result": "This kind missed most of the marks that were set before it was compared with measurements. Only its levels passed. The figures are HSE06's, mostly for Si, Ge and GaN, and no gate oxide or silicon nitride was checked.", "levels": "Passed in HSE06 and DD-r²SCAN, and missed in the other two. 55 of 57 were found, and missed by 0.13 eV on average (10% of the gap), and by up to 0.67. DD-r²SCAN's missed by 0.13, HISS's by 0.18 and r²SCAN's by 0.28. Differences within a host missed by 0.14 eV, which is 90% of their mean size, though those over 0.2 eV had the right sign in 93% of pairs. The only three in oxides (Ga₂O₃ and ZnO) were all about 0.4 eV too shallow (34 to 71% of their depth). HSE06's gaps of GaN and AlN are 8% too narrow, and the other hybrids' 5 to 16% too wide. Oxides' gaps may be further off.", "relaxation_energies": "Missed. 20 were too large by 0.17 eV on average (53% of the measured mean), as an offset and not a factor, and the other hybrids' were larger still. In GaN about 0.07 eV of that comes from how the measured ones are defined. Changes within a host were good to 28%, and those over 0.1 eV had the right sign in 96% of pairs. Ten phonon energies were 37% too low, largely as they leave out the ions beyond the cell.", "light": "Missed. All 16 energies were too low, by 0.45 eV on average (17%; DD-r²SCAN's missed by 12% and HISS's by 11%) and by up to 1.3 in ZnO, though changes over 0.2 eV within a host all had the right sign. Ten widths in GaN were within 11% on average, but their order was unreliable.", "cross_sections": "Missed badly. 30 of 44 got a value. The 16 that release under three times their relaxation energy were off by a median factor of 10, and by up to 10⁵. The other 14 were off by a median factor of about 6,000, and by up to 10¹⁰ or more, nearly all too low, as were all 7 at attractive centres.", "barriers": "Missed. The cross-sections' own had a value for only 11, which missed by 0.02 eV on average, or as much as their size. Of the 16 classical barriers on the curves, 8 were under 0.1 eV, and the rest were 0.12 to 2.3 eV. So a high barrier or a small cross-section here doesn't show that the real capture is slow."}, "known_error": "A random sample, of 69 levels of 25 defects, was repeated in HSE06 in a cell about twice as large, at one k-point. In gaps over 2 eV the levels moved by 0.3% of the gap on average, the relaxation energies by 1.5% of their mean and the barriers by 5% of theirs. In narrower gaps those were 1.3%, 7% and 27%, the last mostly in a few cases. Cross-sections typically moved under twofold, but at worst by over 10⁵ (in Ge). By the later, fuller set of those repeats, about one in nine distances between the minima, and one in seven Huang–Rhys factors, moved by 10% or more. Searching 26 crossings in all coordinates changed their barriers by about 20% of their mean, and lowered 5 by over 0.1 eV. In a small cell, VASP's HSE06 repeated 172 sums of the two relaxation energies to 0.3% of their mean in the wider gaps, and to 0.5% in the narrower. In one more it ended in another electronic state, and was 55% higher. A barrier that rests on an extended curve is rough. Searching 61 defects again, with three times the random moves, found a lower state at 7 of their 183 stable charges (4%).", "definitions": "Q is the mass-weighted distance along the straight line from the higher charge's minimum (x = 0) to the lower's (x = 1). A charge's relaxation energy is its energy at the other's structure above its own minimum. Its phonon energy is from the cell's curvature along Q about that minimum, and its Huang–Rhys factor counts the phonons in its relaxation. A barrier on the curves is the least classical energy at which the two states meet, with the carrier at its band's edge. Tunnelling or a crossing off the line can make a real activation energy far lower, and a repulsive centre's field adds to it. Marcus's is (released − λ)²/4λ, for the mean relaxation energy λ, where the two are within twofold. A capture is inverted if it releases more than the final charge's relaxation energy. Light's energies are vertical ones, between the level and that band's edge. They're given where they lie in the gap and both charges keep the carrier on the defect, and don't show that it glows. A width is at half height, for a Gaussian. It takes one vibration along the line for all those in the cell, and so is narrower than they would give wherever soft and stiff ones both take part. A cross-section is for direct capture by many phonons alone, into one final structure, and is the coefficient over √(3kT/m), with the density-of-states mass. It leaves out capture through excited or hydrogen-like states, other vibrations, Auger capture and light, so a real one can be far larger. The carrier is taken to be in its band, though many oxides trap holes by themselves. A host's atom between the sites, with an empty site beside it, has sometimes just swung aside by about 1 Å, with its bonds whole. A small v is a vacancy.", "notes_with_values_in_HSE06_unless_they_name_another_method": ["Some of these results are doubtful; see the notes after them."], "band_gap_eV": {"HSE06": 3.14, "DD-r²SCAN": 3.5, "HISS": 3.68, "r²SCAN": 2.61}, "level_above_valence_band_eV": {"HSE06": 0.58, "DD-r²SCAN": 0.67, "HISS": 0.78, "r²SCAN": 0.31}, "distance_between_the_minima_u½Å": {"HSE06": 0.73, "DD-r²SCAN": 0.72, "HISS": 2.33, "r²SCAN": 0.66}, "longest_move_of_an_atom_Å": {"HSE06": 0.1, "DD-r²SCAN": 0.1, "HISS": 0.34, "r²SCAN": 0.09}, "part_of_each_relaxation_energy_from_ions_beyond_the_cell_eV": 0.09, "states": [{"charge": 2, "net_spin_μB": 0, "structure_in_HSE06": "One N lies 0.75 Å from a 4-fold site of C, with 1 C at 1.34 Å and 2 Si at 1.69 to 1.76 Å. One N lies 0.99 Å from a 4-fold site of Si, with 2 C at 1.37 to 1.39 Å and 1 Si at 1.69 Å. Those two atoms are 2.12 Å apart. Of the host's other atoms, these have drawn apart: Si–C from 1.89 to 2.89 Å and Si–C from 1.89 to 2.78 Å.", "relaxation_energy_eV": {"HSE06": 0.43, "DD-r²SCAN": 0.42, "HISS": 0.61, "r²SCAN": 0.36}, "phonon_energy_meV": {"HSE06": 73, "DD-r²SCAN": 74, "HISS": 37, "r²SCAN": 72}, "Huang_Rhys_factor": {"HSE06": 5.4, "DD-r²SCAN": 5.3, "HISS": 15.0, "r²SCAN": 4.5}}, {"charge": 1, "net_spin_μB": 1, "structure_in_HSE06": "One N lies 0.77 Å from a 4-fold site of C, with 1 C at 1.38 Å and 2 Si at 1.67 to 1.73 Å. One N lies between the sites, with 2 C at 1.41 to 1.43 Å and 1 Si at 1.67 Å. Those two atoms are 2.14 Å apart. Of the host's other atoms, these have drawn apart: Si–C from 1.89 to 2.88 Å and Si–C from 1.89 to 2.77 Å.", "relaxation_energy_eV": {"HSE06": 0.47, "DD-r²SCAN": 0.47, "HISS": 1.41, "r²SCAN": 0.39}, "phonon_energy_meV": {"HSE06": 78, "DD-r²SCAN": 79, "HISS": 66, "r²SCAN": 77}, "Huang_Rhys_factor": {"HSE06": 5.6, "DD-r²SCAN": 5.5, "HISS": 21.0, "r²SCAN": 4.7}}], "electron_capture": {"reaction": "N_i–N_i(+2) + e⁻ → N_i–N_i(+1)", "centre": "attractive", "energy_released_eV": {"HSE06": 2.56, "DD-r²SCAN": 2.83, "HISS": 2.9, "r²SCAN": 2.3}, "barrier_rests_on_an_extended_curve_in": "HSE06, DD-r²SCAN and r²SCAN", "barrier_on_the_curves_eV": {"DD-r²SCAN": "over 2.5", "HISS": "not found, as the level stops moving"}, "Marcus's_barrier_eV": {"HSE06": 2.47, "DD-r²SCAN": "over 2.5", "r²SCAN": 2.48}, "emitted_light_eV": {"HSE06": 2.09, "DD-r²SCAN": 2.36, "HISS": 1.5, "r²SCAN": 1.91}, "its_width_at_0_K_eV": {"HSE06": 0.48, "DD-r²SCAN": 0.48, "HISS": 0.5, "r²SCAN": 0.44}, "absorbed_light_that_frees_the_carrier_eV": {"HSE06": 2.99, "DD-r²SCAN": 3.25, "HISS": 3.51}, "doubts_on_the_cross_section": "In HSE06 the capture releases over three times its relaxation energy, where one vibration gives far too little, and other routes usually take over. An attractive centre often captures much faster through its hydrogen-like states.", "direct_multiphonon_cross_section_at_300_K_cm²": {"HSE06": "under 1e-24", "DD-r²SCAN": "under 1e-24", "r²SCAN": 1.7e-24}, "in_HSE06": {"coupling_eV_per_u½Å": 0.021, "coupling_taken_at": "N_i–N_i(+1)", "Sommerfeld_factor_at_300_K": 19.0}}, "hole_capture": {"reaction": "N_i–N_i(+1) + h⁺ → N_i–N_i(+2)", "centre": "repulsive", "energy_released_eV": {"HSE06": 0.58, "DD-r²SCAN": 0.67, "HISS": 0.78, "r²SCAN": 0.31}, "barrier_on_the_curves_eV": {"HSE06": 0.01, "DD-r²SCAN": 0.04, "HISS": 0.03, "r²SCAN": 0.0}, "Marcus's_barrier_eV": {"HSE06": 0.01, "DD-r²SCAN": 0.03, "r²SCAN": 0.0}, "emitted_light_eV": {"HSE06": 0.15, "DD-r²SCAN": 0.25, "HISS": 0.17}, "absorbed_light_that_frees_the_carrier_eV": {"HSE06": 1.05, "DD-r²SCAN": 1.14, "HISS": 2.18, "r²SCAN": 0.7}, "direct_multiphonon_cross_section_at_300_K_cm²": {"HSE06": 2.7e-18, "DD-r²SCAN": 1.8e-18, "r²SCAN": 2.5e-18}, "its_range_among_the_hybrids_in_decades": 0.2, "in_HSE06": {"coupling_eV_per_u½Å": 0.024, "coupling_taken_at": "N_i–N_i(+2)", "Sommerfeld_factor_at_300_K": 0.0028, "coefficient_at_300_K_cm³_per_s": 2.5e-11, "cross_section_cm²": {"150 K": 4.6e-19, "450 K": 5.9e-18}, "its_activation_energy_near_300_K_eV": 0.06}}, "agreement_between_methods": {"the_level_lies": {"in the gap's lower half": "HSE06, DD-r²SCAN, HISS and r²SCAN"}, "the_lower_barrier_on_the_curves_is": {"the hole's": "HSE06, DD-r²SCAN and r²SCAN"}, "the_electron's_capture_is": {"inverted": "HSE06, DD-r²SCAN, HISS and r²SCAN"}, "the_hole's_capture_is": {"inverted": "HSE06, DD-r²SCAN and HISS", "not inverted": "r²SCAN"}, "range_of_λ_among_the_hybrids_as_percent_of_its_mean": 89}, "atoms_in_HSE06": {"orbital_that_takes_the_carrier": "By Löwdin's projections at x = 0.5 and one k-point, which can make like atoms differ, it has 18% on N1 (mostly p), 16% on N2 (mostly p), 14% on C1 (mostly p), 6% on Si3 (mostly p) and 6% on Si4 (mostly p), and 5% on the half of the atoms that is furthest from the defect.", "bonds_and_near_distances_that_change_most_Å_from_+2_to_+1": ["Si4–C1 2.003 → 1.900", "Si3–C1 1.988 → 1.901", "C1–N1 1.367 → 1.429", "N2–C1 1.344 → 1.385", "Si2–C1 2.202 → 2.233", "Si2–N2 1.758 → 1.727"], "columns": "atom | place at x = 0, in Å from the defect's middle | move to x = 1, in Å | moments at x = 0 and 1, in μB | Bader charges likewise", "nearest_atoms": ["N1 | -0.30 1.00 -0.17 | 0.03 0.00 -0.02 | 0.00 0.18 | -1.59 -1.56", "N2 | 0.30 -1.00 0.17 | 0.02 -0.01 0.04 | 0.00 0.15 | -1.90 -1.94", "C1 | 0.69 0.12 -0.47 | 0.08 -0.03 -0.04 | 0.00 0.15 | 0.13 -0.32", "C2 | -0.66 2.33 -0.41 | 0.00 0.01 -0.01 | 0.00 0.05 | -1.46 -1.58", "Si1 | 0.70 -2.61 0.50 | -0.01 0.00 0.01 | 0.00 0.01 | 2.96 2.97", "Si2 | -1.12 -0.16 0.75 | 0.05 0.02 -0.03 | 0.00 0.03 | 3.00 3.03", "Si3 | 2.43 0.54 0.40 | -0.04 0.00 -0.02 | 0.00 0.07 | 2.83 2.85", "Si4 | 0.76 -0.43 -2.39 | 0.00 0.02 0.05 | 0.00 0.07 | 2.84 2.87"]}, "curves_in_HSE06": {"columns": "x | Q in u½Å | the cell's energy in eV above its own minimum, of N_i–N_i(+2) | of N_i–N_i(+1). Brackets mark a point that the curve leaves out, as one charge's electrons are changing their state there or before it, and a dash one that wasn't obtained.", "points": ["-2.75 | -2.02 | 2.603 | (4.787)", "-2.02 | -1.49 | 1.401 | 3.247", "-1.32 | -0.97 | 0.600 | 1.980", "-0.64 | -0.47 | 0.140 | 1.011", "0.00 | 0.00 | 0.000 | 0.383", "0.25 | 0.18 | 0.021 | 0.217", "0.50 | 0.37 | 0.085 | 0.097", "0.75 | 0.55 | 0.192 | 0.025", "1.00 | 0.73 | 0.341 | 0.000", "1.60 | 1.17 | 0.869 | 0.143", "2.22 | 1.63 | 1.664 | 0.605", "2.85 | 2.09 | (2.678) | 1.405", "3.50 | 2.57 | (3.894) | 2.604"]}, "host_crystal": {"primitive_cell_Å": ["3.0779 0.0000 0.0000", "-1.5390 2.6655 0.0000", "0.0000 0.0000 10.0772"], "supercell_matrix": [[0, 4, 0], [2, -1, -1], [-5, -2, 0]], "nearest_image_Å": 12.3, "means_over_directions_in_r²SCAN": {"optical_permittivity": 6.64, "static_permittivity": 10.0, "mean_longitudinal_optical_phonon_meV": 121}, "masses_of_one_band_and_valley_in_HSE06": {"electron": {"density_of_states": 0.35, "harmonic_mean": 0.34}, "hole": {"density_of_states": 1.6, "harmonic_mean": 0.68}}}, "notes_on_the_results": {"notes_with_values_in_HSE06_unless_they_name_another_method": ["This N_i–N_i(+2) lies 1.50 eV above the lowest that was found at that charge, and so is metastable. The level between the two charges' lowest states is at 2.08 eV from the valence band's edge.", "N_i–N_i(+1) is never the lowest charge (a negative U), by at least 0.43 eV: +2 and 0 are equal at 1.64 eV from the valence band's edge.", "In HISS an atom ended over 0.25 Å from its start, so the values are for another structure than HSE06's.", "In HISS the level stops moving along the line before it reaches the conduction band. An excited state, which an extended curve may follow, or other motions could still take it there, so this doesn't show that electrons are captured slowly."]}, "run_times": ["HSE06 relaxation and search for lower electronic states in our DFT code, 4 runs (162 atoms): 29 to 62 s each on one H100.", "HSE06 in our DFT code: both charges' relaxations, the points of both curves, and the searches for lower electronic states (162 atoms): 213 s on one H100.", "HSE06 relaxation of the perfect supercell, and band edges in the primitive cell, in our DFT code (160 atoms): 14 s on one H200.", "HSE06 electron–phonon couplings with the band edges in our DFT code (162 atoms): 127 s on one H100.", "DD-r²SCAN in our DFT code: both charges' relaxations, the points of both curves, and the searches for lower electronic states (162 atoms): 276 s on one H100.", "DD-r²SCAN relaxation of the perfect supercell, and band edges in the primitive cell, in our DFT code (160 atoms): 15 s on one H200.", "HISS in our DFT code: both charges' relaxations, the points of both curves, and the searches for lower electronic states (162 atoms): 272 s on one H100.", "HISS relaxation of the perfect supercell, and band edges in the primitive cell, in our DFT code (160 atoms): 38 s on one H200.", "r²SCAN in our DFT code: both charges' relaxations, the points of both curves, and the searches for lower electronic states (162 atoms): 1,161 s on 32 vCPUs (Intel Xeon 6975P-C).", "r²SCAN relaxation of the perfect supercell, and band edges in the primitive cell, in our DFT code (160 atoms): 17 s on 32 vCPUs (AMD EPYC)."]}